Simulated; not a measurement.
{"material": "amorphous Ge₃₄Ga₂₀Te₃₀Se₁₆", "nominal_atomic_percent": {"Ga": 20.0, "Ge": 34.0, "Se": 16.0, "Te": 30.0}, "how_its_cells_were_made": "A learned potential (a NEP) cooled 6 melts of about 100 atoms (starting temperature 1200 K) at 0.7 K/ps, under 0.3 GPa, and another, PET-MAD, annealed them. VASP, in r²SCAN+rVV10 without spin, then relaxed each glass's atoms and volume at 0 K. The melts were cooled under a load, which was chosen to bring six trial glasses near their measured densities. So fast a quench leaves more disorder than a real glass has, and the composition may really crystallise or unmix.", "cell": "Number 3 of 6. One cell's values scatter about the glass's.", "atoms_in_the_cell": {"Ga": 20, "Ge": 34, "Se": 16, "Te": 30}, "structure": {"method": "A learned potential's quench, last relaxed in r²SCAN+rVV10 by our DFT code.", "cubic_cell_side_angstrom": 14.201, "positions_angstrom": {"Ga": [[12.99, 11.12, 9.16], [5.59, 9.81, 6.02], [8.82, 12.89, 8.69], [5.63, 11.19, 2.83], [3.31, 5.77, 1.82], [3.31, 5.76, 10.29], [0.14, 3.18, 10.03], [10.41, 1.99, 10.23], [3.59, 3.45, 12.69], [0.75, 12.68, 0.32], [5.32, 2.43, 1.74], [9.91, 2.39, 2.38], [10.15, 1.77, 6.19], [11.3, 12.77, 1.72], [7.95, 8.7, 8.96], [7.82, 8.64, 3.09], [1.35, 9.98, 4.94], [13.25, 3.8, 5.4], [12.82, 1.52, 13.48], [10.94, 5.3, 8.11]], "Ge": [[8.39, 11.3, 14.2], [11.19, 7.78, 13.02], [13.25, 11.78, 13.03], [10.21, 8.57, 2.7], [13.3, 6.62, 1.77], [0.33, 11.27, 11.0], [13.6, 7.21, 10.34], [2.23, 8.84, 8.01], [6.7, 2.1, 8.12], [1.33, 11.96, 6.55], [13.84, 8.96, 1.33], [3.51, 7.01, 6.05], [4.56, 5.72, 3.98], [1.59, 9.12, 14.08], [6.27, 2.91, 10.49], [2.63, 11.26, 8.51], [13.83, 10.41, 3.27], [8.58, 11.13, 11.67], [10.72, 10.49, 10.25], [11.28, 8.1, 10.66], [7.64, 13.71, 0.69], [2.43, 2.04, 6.85], [12.99, 0.75, 8.03], [7.63, 6.05, 6.26], [5.92, 4.18, 6.89], [0.71, 8.92, 11.72], [11.32, 5.07, 4.5], [1.11, 5.84, 2.93], [10.97, 6.17, 2.34], [5.01, 13.83, 5.87], [10.24, 4.92, 0.2], [7.03, 1.89, 13.93], [10.4, 10.56, 1.25], [12.15, 9.81, 13.98]], "Se": [[9.1, 7.16, 13.88], [6.24, 7.87, 7.41], [1.63, 4.5, 11.55], [7.49, 13.04, 10.67], [12.34, 3.0, 11.45], [8.15, 3.6, 1.28], [2.5, 12.26, 10.67], [9.73, 3.17, 8.15], [4.48, 0.94, 7.94], [9.48, 10.46, 8.14], [2.66, 11.23, 0.34], [6.99, 6.4, 3.82], [9.4, 3.46, 4.58], [3.14, 3.49, 0.87], [1.08, 3.76, 4.13], [13.2, 12.51, 7.12]], "Te": [[5.12, 11.72, 7.74], [11.07, 13.73, 9.81], [9.35, 6.49, 9.88], [3.57, 7.43, 14.07], [12.57, 1.27, 5.28], [2.3, 13.92, 5.1], [7.61, 10.78, 4.67], [3.87, 9.52, 4.01], [0.9, 7.26, 5.18], [11.26, 13.54, 13.32], [9.26, 14.07, 2.81], [3.36, 4.85, 7.8], [1.09, 0.79, 13.35], [6.85, 9.23, 11.21], [13.69, 8.78, 8.1], [13.72, 13.02, 2.7], [10.75, 6.97, 6.15], [13.09, 5.97, 13.43], [13.55, 4.76, 8.0], [12.39, 2.69, 1.6], [4.62, 1.26, 11.77], [5.45, 5.21, 11.77], [1.31, 1.03, 9.2], [8.45, 13.95, 6.36], [5.31, 13.61, 1.96], [11.59, 9.96, 4.55], [6.52, 9.6, 0.86], [5.05, 3.15, 4.54], [8.59, 2.9, 11.87], [3.06, 8.38, 10.52]]}}, "density": {"method": "The volume that VASP's r²SCAN+rVV10 gave after the learned potential's quench.", "known_error": "It was about 4% under the measured density in 32 chalcogenide glasses and films.", "g_per_cm3": 5.19}, "thermal_conductivity": {"method": "Calculated by the harmonic theory of Allen and Feldman, in r²SCAN+rVV10 without spin, by our plane-wave PAW DFT code. That relaxed the cell's atoms again at its volume, to 0.003 eV/Å, and found its force constants by perturbation theory, at 420 eV and Γ. They were interpolated to 4×4×4 wavevectors, with the long-ranged forces of the Born charges. A mode's diffusivity sums its couplings to the others by the heat flux, and we gave that sum's delta function a Gaussian's standard deviation of 0.42 meV, which is four spacings of the lower half of the modes. The modes have Bose–Einstein statistics, and the structure is frozen at every temperature. Anharmonicity, the long free paths of sound waves, any electrons' heat and a film's interfaces are left out.", "known_error": "It usually reads low, and it failed its check on changes. For about 35 chalcogenide glasses and films at room temperature, it gave a median of about 0.75 of the measured value, and 0.6 to 1.15 for eight in ten. Most bulk selenides read about 0.7, as did Ge₂Sb₂Te₅, the best-measured film, while one laboratory's films and two Te-rich glasses mostly read high. It followed the changes among bulk Ge–Ga–Se glasses, but among like tellurides it did worse than assuming none. Other temperatures are unchecked, and many such glasses soften or crystallise below 600 K.", "at_300_k_w_per_m_k": 0.185, "along_x_y_and_z_at_300_k_w_per_m_k": [0.158, 0.195, 0.202], "by_temperature_w_per_m_k": {"100 K": 0.164, "150 K": 0.176, "200 K": 0.181, "250 K": 0.184, "300 K": 0.185, "400 K": 0.186, "500 K": 0.187, "600 K": 0.188}}, "dielectric_response": {"method": "Perturbation theory in r²SCAN+rVV10 by our DFT code, on one shifted k-point, with the ions' part from the harmonic modes at Γ. One soft mode can dominate that part in a cell.", "known_error": "These weren't checked against measurements, and defect levels in a quenched cell's gap can inflate them. In 99 chalcogenide cells the electronic constant was a median 6% above that of a method in VASP, and the static one 9%. In this cell, the program warned that the k-points may be too few for this response.", "electronic_dielectric_constant": 12.9, "static_dielectric_constant": 18.5, "mean_born_charges_e": {"Ga": 2.37, "Ge": 1.15, "Se": -2.14, "Te": -1.73}}, "run_times": ["r²SCAN+rVV10 relaxation, perturbation theory with a field and Allen–Feldman sums in our DFT code (100 atoms): 3,681 s on 16 vCPUs (AMD EPYC)."]}